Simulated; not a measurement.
{"formula": "GeS2", "space_group": "P4_2/nmc", "property": "doping limits", "method": {"name": "r²SCAN+rVV10 supercells of the charged native defects, at one k-point, corrected for their size, and set against HSE06's band edges", "program": "VASP 6.6.1, with our DFT code for the band edges and the permittivity, and pydefect 0.10.1 for the correction", "known_error": "Where two crystals' limits differed by 0.75 eV or more, the one with the lower value had reached the higher measured carrier density in 26 of 26 p-type pairs, mostly against three oxides, and 36 of 47 n-type ones, and in wide gaps the limits can be too hopeful by 0.7 eV or more."}, "notes": ["The limits are from vacancies of Ge and S; interstitial Ge and S; the antisites S on Ge and Ge on S. Net charges are in brackets, with any spin. With its electrons paired, each is taken at its usual charges. Unpaired electrons are tried where one of those states has a level for them. A listed state needn't be the defect's stable one anywhere in the gap, and at a high charge may include carriers that the host traps beside it. The supercell has 48 atoms, and its images lie 9.8 Å apart. There, at one mean-value k-point, away from Γ, VASP relaxed 25 defect structures with PBEsol, and then, with r²SCAN+rVV10, each defect's best at each charge that it held. A relaxation stops, often at its first step in the second functional, once it is predicted to gain under 4 meV more in the first or 8 meV in the second, and that gain is counted. One that runs out of steps may have up to 50 meV left. The size correction (after Kumagai and Oba) uses a static permittivity of 5.2 to 10.1 by axis.", "A limit is the Fermi level at which the first of these native defects costs nothing, and says nothing of whether a dopant dissolves or is shallow.", "The remaining notes are on the crystal's structure and ground state.", "A real form can lie above another if it is made at high pressure or temperature. DFT can also misrank two forms, as r²SCAN puts rutile above anatase, and hcp Co above bcc.", "The gap in r²SCAN+rVV10 is typically 20 to 30% too narrow, by our tests."], "caution": "Some of these results are doubtful; see the notes after them.", "values": {"host_band_gap_eV": 2.26, "p_type_limit_above_valence_band_eV": -0.67, "n_type_limit_below_conduction_band_eV": -0.41, "growth_for_these_limits": "the best for each doping", "are_only_lower_bounds": true}, "structure": {"origin_choice": 2, "cell": {"a": 3.476, "c": 11.006}, "sites": [["Ge", "2a", 0.75, 0.25, 0.75], ["S", "4d", 0.25, 0.25, 0.1221]], "relaxed_in": "r²SCAN+rVV10", "starting_structure": "a calculated one from the Materials Project"}, "ground_state": {"method": "r²SCAN+rVV10", "program": "our DFT code", "energy_above_hull_meV_per_atom": 26, "magnetic_order": "none"}, "notes_on_the_results": {"notes": ["Aligned by the mean electrostatic potential, HSE06's valence-band top lies 0.46 eV below r²SCAN+rVV10's, and its conduction-band bottom 0.25 eV above r²SCAN+rVV10's, whose gap is 1.56 eV with the supercell's settings. The chemical potentials are bounded by the crystal's competing phases, calculated in our DFT code with r²SCAN+rVV10 at 0 K. Any lower form of its own formula is ignored.", "p-type limit: −0.67 eV, counted from the valence-band top into the gap, and so inside the band. Only with the Fermi level there would interstitial Ge (2+) cost nothing. This is in the growth that favours p-type doping most, with chemical potentials, counted from the elements at 0 K, of −1.12 eV for Ge and 0.00 eV for S, in equilibrium with elemental S.", "In that growth, with the Fermi level at the valence-band top, the formation energies, in the order in which the donors would pin it, are 1.35 eV for interstitial Ge (2+), 1.67 eV for S on Ge (2+), 4.44 eV for interstitial Ge (4+), 4.11 eV for interstitial Ge (3+, spin 1/2), 1.71 eV for S on Ge (+, spin 1/2) and 3.02 eV for interstitial Ge (+, spin 1/2). Where a defect costs more at a greater charge, by these energies it never takes that charge with the Fermi level in the gap. Interstitial Ge (2+) has 5 S at 2.38 to 2.70 Å.", "n-type limit: −0.41 eV, counted from the conduction-band bottom into the gap, and so inside the band. Only with the Fermi level there would the S vacancy (2−) cost nothing. This is in the same growth.", "In that growth, with the Fermi level at the conduction-band bottom, the formation energies, in the order in which the acceptors would pin it, are 0.82 eV for the S vacancy (2−), 1.93 eV for the Ge vacancy (4−), 1.67 eV for the Ge vacancy (3−, spin 1/2), 0.81 eV for the S vacancy (−, spin 1/2), 2.49 eV for Ge on S (2−), 2.67 eV for interstitial S (2−) and 2.81 eV for interstitial S (−, spin 1/2). Where a defect costs more at a greater charge, by these energies it never takes that charge with the Fermi level in the gap. For a lower form of interstitial S (2−) there is only a rough estimate from PBEsol, by which it would pin the Fermi level later. Around the S vacancy (2−), its 2 nearest Ge (at first 2.24 Å away) move about 0.35 Å inwards.", "The S vacancy (2+) and the S vacancy (+) are left out, since each doesn't hold that charge here, and takes electrons from the valence band or from distant atoms. Ge on S (−) is left out, since it doesn't hold that charge here, and gives electrons to the conduction band or to distant atoms. Whether a defect holds a charge was tested only in PBEsol or r²SCAN, so a state that is left out might be held with the Fermi level between r²SCAN's band edge and HSE06's. Both limits lie beyond r²SCAN's own band edges, so such a state could pin the Fermi level sooner. A hole or an electron in a wide orbital that is made of a band's own states is taken to move with that band's edge from r²SCAN to HSE06. The formation energies above include that change, which is 0.25 eV for interstitial Ge (+, spin 1/2) and 0.25 eV for interstitial S (−, spin 1/2).", "A separate study of the Ge vacancy found a state at a charge of −4 that isn't counted here. In the same growth it would put the n-type limit at −0.23 eV, so the one that is given may be too hopeful.", "The remaining notes are on the crystal's structure and ground state.", "The crystal lies 26 meV per atom above another structure of this formula, a measured one (COD 1528803) in space group I-42d, whose strongest bonds, judged by their lengths, form a three-dimensional network."]}, "run_times": {"this_property": ["Our DFT code, r²SCAN single point, 2 runs (6 atoms): 6 s (64 k-points) and 7 s (288 k-points) on 4 vCPUs (AMD EPYC).", "Our DFT code, r²SCAN single point with band energies, 2 runs (6 atoms, 64 k-points): 7 s (bands at 21 k-points) and 8 s (bands at 67 k-points) on 4 vCPUs (AMD EPYC).", "Our DFT code, HSE06 single point with band energies (6 atoms, 98 k-points, bands at 4 k-points): 30 s on 16 vCPUs (AMD EPYC).", "Our DFT code, r²SCAN single point with band energies (6 atoms, 144 k-points, bands at 4 k-points): 6 s on 4 vCPUs (AMD EPYC).", "Our DFT code, r²SCAN DFPT Γ-point phonons, permittivity and Born charges with their ground state (6 atoms, 128 k-points, 432-point k-mesh for the density and further k-points of its own for the field's response): 29 s on 16 vCPUs (AMD EPYC).", "pydefect, finite-size charge corrections, 38 runs: 2 to 3 s each on 4 vCPUs, summing to 97 s.", "Its runs, timed or not, include those on the perfect crystal, and any on an element, but not those behind its hull of competing phases."]}}